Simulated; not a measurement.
{"formula": "MgSn(SO4)2", "space_group": "C2/m", "property": "Seebeck coefficient against doping and temperature", "of": {"carriers": "holes"}, "method": {"name": "Boltzmann equation at a constant relaxation time, on HSE06's bands with spin–orbit coupling, as our own script fitted them to its levels and r²SCAN's", "program": "The DFT code and BoltzTraP2 26.3.1", "known_error": "In our only tests with gaps over 1 eV in r²SCAN, on three oxides and TiCoSb, whose gaps reach 2.2 eV, it fell short of all 14 measured coefficients, typically by a third."}, "notes": ["BoltzTraP2 interpolated the bands from 220 k-points that symmetry leaves distinct, and misses further points near the edges by about 1 meV.", "Each mass is that of one parabolic band with as many holes and the same conductivity or Seebeck coefficient.", "The values without an axis are for grains of all orientations side by side. In so low a symmetry the axes are the conductivity's principal ones, which are found anew at each doping and temperature.", "While one sign of carrier conducts, the coefficient depends on how the relaxation time changes with energy, and not on its length. The second set of values has scattering in proportion to the density of states, which in doped crystals missed measurements by more, nearly always falling short, and sometimes had the wrong sign.", "The highest power factor is sought among the dopings of 10¹⁷ to 10²¹ per cm³ that give the coefficient the carriers' own sign, and leave the Fermi level within 0.5 eV of the gap.", "Doping only moves the Fermi level in the static crystal's bands, which is crude at 10²¹ per cm³. Phonon drag and polarons are left out, and whether the crystal can be so doped or so heated isn't calculated.", "The remaining notes are on the crystal's structure and ground state.", "The gap in r²SCAN is typically 20 to 30% too narrow, by our tests."], "values": {"net_doping_per_cm3": [1e+18, 1e+19, 1e+20, 1e+21], "seebeck_coefficient_microvolt_per_K": {"300 K": [662, 464, 269, 97], "600 K": [738, 540, 342, 151], "900 K": [774, 575, 377, 181]}, "seebeck_coefficient_with_scattering_by_density_of_states_microvolt_per_K": {"300 K": [605, 407, 218, 72], "600 K": [700, 502, 306, 126], "900 K": [751, 553, 356, 168]}, "seebeck_coefficient_by_axis_microvolt_per_K": {"best conducting": {"300 K": [671, 473, 278, 107], "600 K": [752, 554, 356, 165], "900 K": [787, 589, 390, 193]}, "second": {"300 K": [659, 461, 266, 89], "600 K": [725, 527, 329, 133], "900 K": [754, 556, 358, 158]}, "third": {"300 K": [630, 432, 237, 72], "600 K": [718, 520, 324, 147], "900 K": [782, 584, 387, 204]}}, "conductivity_over_relaxation_time_1e18_per_ohm_m_s": {"300 K": [0.013, 0.13, 1.3, 11], "600 K": [0.011, 0.11, 1.1, 9.7], "900 K": [0.0092, 0.092, 0.92, 8.5]}, "conductivity_over_relaxation_time_by_axis_1e18_per_ohm_m_s": {"best conducting": {"300 K": [0.018, 0.18, 1.8, 17], "600 K": [0.016, 0.16, 1.6, 16], "900 K": [0.015, 0.15, 1.5, 14]}, "second": {"300 K": [0.018, 0.18, 1.7, 15], "600 K": [0.014, 0.14, 1.4, 12], "900 K": [0.011, 0.11, 1.1, 9.5]}, "third": {"300 K": [0.0032, 0.032, 0.31, 1.9], "600 K": [0.0021, 0.021, 0.21, 1.7], "900 K": [0.0018, 0.018, 0.17, 1.6]}}, "fermi_level_below_the_valence_band_top_eV": {"300 K": [-0.14, -0.08, -0.01, 0.08], "600 K": [-0.33, -0.21, -0.09, 0.06], "900 K": [-0.54, -0.36, -0.18, 0.02]}, "conductivity_mass_in_electron_masses": {"300 K": [2.2, 2.2, 2.2, 2.5], "600 K": [2.6, 2.6, 2.6, 2.9], "900 K": [3.1, 3.1, 3.1, 3.3]}, "seebeck_mass_in_electron_masses": {"300 K": [3.7, 3.7, 3.7, 3.5], "600 K": [3.3, 3.3, 3.3, 3.1], "900 K": [2.9, 2.9, 2.9, 2.7]}, "highest_power_factor_over_relaxation_time_1e10_W_per_m_K2_s": {"300 K": 12, "600 K": 23, "900 K": 28}, "doping_at_that_power_factor_per_cm3": {"300 K": 4e+20, "600 K": 7e+20, "900 K": 1e+21}, "seebeck_coefficient_at_that_power_factor_microvolt_per_K": {"300 K": 158, "600 K": 176, "900 K": 184}, "gap_of_these_bands_eV": 5.33}, "structure": {"cell": {"a": 8.174, "b": 5.226, "c": 7.344, "beta": 92.96}, "sites": [["Mg", "2a", 0, 0, 0], ["Sn", "2c", 0, 0, 0.5], ["S", "4i", 0.3643, 0, 0.223], ["O", "4i", 0.2382, 0, 0.0764], ["O", "4i", 0.2991, 0, 0.4071], ["O", "8j", 0.0307, 0.2678, 0.7925]], "relaxed_in": "r²SCAN", "starting_structure": "a calculated one from the Alexandria database"}, "ground_state": {"method": "r²SCAN", "program": "dft", "energy_above_hull_meV_per_atom": 51, "magnetic_order": "none"}, "notes_on_the_results": {"notes": ["The bands are r²SCAN's, corrected by a fit to HSE06's own levels at 59 k-points. Near the edges the fit misses a point that is left out of it by about 1 meV, on average.", "The bands have a gap of 5.33 eV, against a gap of 4.48 eV in r²SCAN with spin–orbit coupling.", "Within 0.3 eV of their top, the valence bands have maxima at a point near k = (0, 0.43, 0.5) (2 valleys). Here k is in the reciprocal axes of the conventional cell. Valleys with a barrier of under 15 meV between them count as one."]}, "run_times": {"this_property": ["r²SCAN+SOC single point with band energies, 4 runs (12 atoms, 63 k-points): from 4 s (bands at 11 k-points) to 30 s (bands at 167 k-points) on 16 vCPUs, summing to 64 s.", "Gaussian-process model of a hybrid's correction to the bands, 3 runs: 1 to 2 s each on 4 vCPUs (AMD EPYC), summing to 4 s.", "HSE06+SOC single point with band energies, 2 runs (12 atoms, 24 k-points, light settings): 91 s (bands at 20 k-points) and 2.7 min (bands at 28 k-points) on 16 vCPUs (Intel Xeon).", "BoltzTraP2, band interpolation and Boltzmann transport (12 atoms, 6 bands, 220 irreducible k-points): 5 s on 4 vCPUs (AMD EPYC).", "BoltzTraP2, band interpolation and search for valleys (12 atoms, 6 bands, 220 irreducible k-points): 2 s on 4 vCPUs (AMD EPYC).", "Together these used 86 vCPU-minutes."]}}